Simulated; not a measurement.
{"formula": "Ti2Pd3Cu", "space_group": "P4mm", "property": "optical response and colour of a metal", "method": {"name": "r²SCAN", "program": "dft", "known_error": "In our tests on 21 metals, its reflectance near 633 nm missed the measured one by 4 percentage points in the median, but by 19 to 28 in copper, TiN and AuAl₂, and in an earlier test by 38 in VN."}, "notes": ["The spectrum is that of independent particles, without local fields or spin–orbit coupling. The free electrons' damping isn't calculated, but taken as 0.1 eV. The transitions between bands are smeared by 0.1 eV, and their lifetimes, which would smooth peaks and dips, are left out.", "A reflectance is a flat surface's at normal incidence, and the colour is that of its mirror reflection in daylight. They and ε are means over polarisations. The film is free-standing and has that mean ε, and the sunlight is AM1.5G. The sphere is far smaller than the wavelength, and a value for a range is a mean over photon energy.", "The lowest plasmon is taken as the first energy at which ε₁ rises through zero with an ε₂ under 2, or under 5 if that zero is sharp. The strongest peak of energy loss can lie far higher. Over 8 eV ε₁ often grazes zero, so the plasmon can be many eV wide, and another zero could have counted. Its energy hasn't been tested against measurement."], "structure": {"cell": {"a": 3.254, "c": 8.343}, "sites": [["Ti", "1a", 0, 0, 0], ["Ti", "1b", 0.5, 0.5, 0.4967], ["Pd", "1a", 0, 0, 0.3223], ["Pd", "1a", 0, 0, 0.6547], ["Pd", "1b", 0.5, 0.5, 0.8513], ["Cu", "1b", 0.5, 0.5, 0.1655]], "relaxed_in": "r²SCAN", "starting_structure": "a guess, made by putting other elements into another crystal's structure, and relaxing or resizing it with learned potentials"}, "values": {"unscreened_plasma_energy_of_free_electrons_eV": 3.79, "least_unscreened_plasma_energy_over_polarisations_eV": 2.7, "polarisation_of_plasmon_and_onset": "across c", "lowest_plasmon_eV": 10.94, "interband_onset_eV": null, "reflectance_percent": {"450 nm": 51, "550 nm": 49, "633 nm": 48, "650 nm": 47}, "permittivity_at_633_nm": {"ε1": 12, "ε2": 19}, "interband_ε2": {"0.5 eV": 46, "0.75 eV": 25, "1 eV": 17, "1.25 eV": 13, "1.5 eV": 15, "2 eV": 19, "3 eV": 23, "5 eV": 8.8}, "colour_CIELAB": {"L*": 75, "a*": 1, "b*": -2, "C*": 3}, "sunlight_absorbed_by_an_opaque_piece_percent": 49, "daylight_through_a_10_nm_film_percent": 22, "width_of_hyperbolic_range_eV": 0.0, "absorption_of_a_small_sphere_in_water_um2_per_um3": {"400 to 700 nm": 8.7, "700 to 1350 nm": 5.4}, "mean_interband_ε2_from_800_to_2500_nm": 21}, "ground_state": {"method": "r²SCAN", "program": "dft", "energy_above_hull_meV_per_atom": 0, "magnetic_order": "none"}, "notes_on_the_results": {"notes": ["The free electrons' plasma energy is 3.79 eV (4.2 across c and 2.7 along c). The plasmon is given for light polarised across c, where the crystal conducts best. That polarisation's ε₁ first rises through zero at 1.22 eV, but with an ε₂ of 15 that is too damped to count as a plasmon. The lowest zero that is sharp, or has little loss, is the plasmon at 10.94 eV.", "Up to 8 eV, the mean ε₂ of the transitions between bands has a local peak of 27 at 3.5 eV. For light polarised across c, the ε₂ of the transitions between bands is already over 1 at 0.3 eV, the lowest energy that is looked at, so no onset is given. A clear window, in which it stays under 1 just above the plasmon, is looked for only where the plasmon lies under 5 eV.", "At 633 nm, depending on the polarisation, it reflects 45% across c and 52% along c, a contrast of 7 points.", "Between 0.5 and 5 eV, a small sphere of it in water absorbs with its most prominent peak at 1.24 eV, where its cross-section for each volume is 6.5 μm² per μm³ and ε is 0.75 + 15i for the polarisation that absorbs most. By 5 eV that cross-section has risen further, to 58. The sphere's plasmon needs ε₁ near −3.5 and a small ε₂.", "From 0.81 eV to 1.21 eV, ε₁ is negative for one polarisation and positive for another. But to count as hyperbolic it has to be larger in size than ε₂ in both, and no such range is 0.05 eV wide. Within that stretch it comes nearest at 0.89 eV, where ε is −12 + 25i across c and 6.2 + 11i along c."]}, "run_times": {"this_property": ["r²SCAN single point with independent-particle optics (6 atoms, 726 k-points, 363-point k-mesh for the optics, 103 bands, k·p interpolation between the k-points): 62 s on 4 vCPUs (AMD EPYC)."]}}